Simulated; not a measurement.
{"title": "HCl splitting its H–Cl bond, from starts over Ga and O, on hydroxylated β-Ga₂O₃(010), with 5.8 terminal OH and 5.8 bridging OH per nm²", "sort": "an etchant's dissociation", "process": "chemical etching, by neutral molecules or atoms in a vacuum, with no ions, light or solvent", "equation": "the surface + HCl(g) → Cl (on 1 Ga) + H (on 1 OH)", "notation": "A star marks an atom that is bound to the rest of the solid, a dot a dangling bond, and (g) one molecule or atom in the gas.", "surface": "hydroxylated β-Ga₂O₃(010), with 5.8 terminal OH and 5.8 bridging OH per nm².", "molecules": ["HCl, hydrogen chloride"], "series": [{"series": "A molecule parts over two of the surface's atoms (the proton's relay: none; the surface: hydroxylated β-Ga₂O₃(010), with 5.8 terminal OH and 5.8 bridging OH per nm²; the atoms to which its halves are drawn: Ga and O)", "what_changes": "the etchant", "here": "HCl"}, {"series": "A molecule parts over two of the surface's atoms (the etchant: HCl; the proton's relay: none; the atoms to which its halves are drawn: a cation and O)", "what_changes": "the surface and its site", "here": "hydroxylated β-Ga₂O₃(010), with 5.8 terminal OH and 5.8 bridging OH per nm²; Ga and O"}], "method": {"slab": "The slab was cut from the bulk crystal, with 6 planes, of which the lowest 2 are held. Water was split on it, at places that were sought with the learned potential PET-MAD and ranked in r²SCAN+rVV10. Its back has the same ending, which is held too. For this record DFT relaxed all but the 64 held atoms of the slab's 168 (Ga₄₈H₃₂O₈₈), in a periodic cell of 11.59 by 12.21 Å at 104° (1.37 nm²) that is 27.5 Å high. The cell's sides and the held atoms' places were set beforehand, with our DFT code, another plane-wave PAW code.", "dft": "Plane-wave PAW DFT in VASP 6.6.1, with a cutoff of 500 eV, the Γ point alone, Gaussian smearing of 0.01 eV and a dipole correction. Each gas is one molecule in a box, at the same cutoff. The PAW datasets are VASP's Cl_h, Ga_d, H_GW and O_GW_new, whose projectors are applied in real space on slabs. Structures were converged on r²SCAN+rVV10's own forces, to 0.03 eV/Å unless a doubt says otherwise, by our optimiser, in which a learned potential only chooses the next point. A few later relaxations took BFGS steps instead. Each energy is then a single point from a fresh start, with its total moment held at a whole number. Where a closed shell on a slab had orbitals that polarise easily, or a narrow gap, a start with opposed moments was tried too, and a triplet if that won, if the gap was narrow or, in r²SCAN+rVV10, if one atom had filled and empty levels close together. A molecule with a small gap was tried at other total moments. Other methods began from r²SCAN+rVV10's moments, and on a slab kept an open shell's total. The lowest state is given, and that search can miss a lower one. The values in HSE06-D3(BJ), rev-vdW-DF2 and RPBE are such single points on r²SCAN+rVV10's structures, and not those methods' own minima or saddles. RPBE has no dispersion term, so can put a state that dispersion binds, as it does a large adsorbed molecule, far too high. Short launches in RPBE start each run, seed its spins, and print the charges of r²SCAN+rVV10's orbitals, which they then hold still. Their energies and forces, of which VASP can warn, aren't used. HSE06's exact exchange is on VASP's coarser grid (PRECFOCK = Fast), which by an estimate puts about 1% of such cases off by 0.02 to 0.05 eV, or over 10% of a small value.", "search": "Paths were searched with the potential PET-MAD (PET-MAD-S 1.6, learned from r²SCAN without spin), with D3(BJ) added. From 5 choices of reacting atoms it relaxed 175 poses with the bonds half made, tried to climb from 30 of them to saddles, and drove the bonds from 16 other starts, and found 17 paths, repeats included. The choices were of these sorts: over two bonded atoms; over two atoms that aren't bonded. One of the lowest paths was then tried in DFT. A lower path, or another reaction altogether, may exist. Any barrier between the gas and the path's start wasn't searched for in DFT. Beside those counts, a second search from 30 new starts, with another learned potential, offered DFT two further paths. DFT also relaxed an adsorbed form that was built from a like step's. That gave the adsorbed complex.", "zero_point_terms": "They are harmonic, from the vibrations of 12 atoms at and around the reacting bonds, with all the others held. DFT's are from central differences of 0.03 Å, which soften the turning of an X–H, so that a free H₂'s or HF's reads up to about 200i cm⁻¹. "}, "known_errors": ["This sort of step hasn't been checked against measurements. Where 17 saddles from the same search were set against experiments, mostly for small molecules on silicon and metals, r²SCAN+rVV10's energy from the gas was off by 0.38 eV on average (70% of their mean size), and too low in 16. These checks, and any counts of repeated searches, are from calculations in our DFT code, another code. The quickest 26 of 28 steps that were searched afresh in both codes had the same sort of outcome, though in one a search found only a part of the path. Their r²SCAN+rVV10 barriers and other energies differed by a mean 0.018 eV (under 2%), and by at most 0.05 eV but for two reaction energies (0.13 and 0.28 eV), whose searches probably found different products. The other 2 weren't compared.", "In a random 44 steps with a whole barrier, a harder search from another seed moved that by a mean 0.04 eV (3%), and lowered no highest saddle by over 0.05 eV, but in two it found only a barrier 0.3 or 0.5 eV (5 or 48%) higher. Of eight with a partial or stray path, it lowered one by 1.05 eV (75% of those barriers' mean). Of 11 with no barrier, it gave a saddle in one. ", "Energies are electronic ones, extrapolated to no smearing, with no zero-point, thermal or entropy terms and no spin–orbit coupling. They hold for this slab and coverage, and the slab's size wasn't varied for this case."], "reacting_bonds": {"mechanism_searched": "The molecule's Cl is drawn towards Ga, but may end elsewhere. Its H is drawn towards O, but may end elsewhere.", "site_and_mechanism": "over two bonded atoms", "bonds_to_break": ["Cl169–H170"], "pairs_that_the_search_drew_together": ["Ga125–Cl169", "O132–H170"]}, "outcome": "No barrier was found along this path. DFT followed it downhill to the reacted state. It starts 0.29 eV below the reactants apart, with the gas's nearest atom 2.7 Å from one of the surface's. The gas can also stay whole, as the adsorbed complex, and the barrier from that is unknown.", "values": [{"quantity": "barrier from the path's start to its end", "definition": "No saddle was found, in r²SCAN+rVV10. The other methods didn't test that.", "eV": {"r²SCAN+rVV10": 0.0}}, {"quantity": "adsorption energy"}, {"quantity": "reaction energy", "definition": "The energy of the path's end less that of the reactants apart. It's negative where the step releases energy. The product is the minimum in which this path ends, and may not be the lowest.", "eV": {"r²SCAN+rVV10": -1.2, "HSE06-D3(BJ)": -1.08, "rev-vdW-DF2": -1.01, "RPBE": -0.25}, "agreement": "The slab's 3 methods with dispersion agree on the sign, and span 0.19 eV, or 16% of r²SCAN+rVV10's value. RPBE, without dispersion, has the same sign as r²SCAN+rVV10.", "zero_point_term_to_add_eV": {"r²SCAN+rVV10": 0.17}}, {"quantity": "reaction energy to the lowest product found", "definition": "The energy of the same bond's splitting, to the lowest product of a separate search over sites and conformers, which a learned potential proposed and DFT relaxed. No path to that product was calculated. This case's series take this value. Its route or site: over two bonded atoms. In it Ga125 is bonded to O153, O137, O105, O113, O132 and Cl169; O132 is bonded to H170, Ga141, Ga123 and Ga125; Cl169 is bonded to Ga125; H170 is bonded to O132.", "eV": {"r²SCAN+rVV10": -1.38, "HSE06-D3(BJ)": -1.3, "rev-vdW-DF2": -1.17, "RPBE": -0.46}, "agreement": "The slab's 3 methods with dispersion agree on the sign, and span 0.21 eV, or 15% of r²SCAN+rVV10's value. RPBE, without dispersion, has the same sign as r²SCAN+rVV10."}], "states": {"about": "All of these are r²SCAN+rVV10's, unless a key names another method. An atom's number is its place in the cell, and a bonded neighbour is any atom within about 1.3 times the sum of the covalent radii, which at a saddle can be a mere contact. Energies count from the surface before the step, with any arriving gas far away. Stiff vibrations are the harmonic ones above 1300 cm⁻¹, of the atoms around the reacting bonds alone. A slab's gap and edges are those of the whole thin slab at its k-points, surface states and underside included, so they aren't the material's own. Where a molecule has no bound empty level, its LUMO is a state of its box. The dipole is the whole cell's, and is positive where its positive end is on top. Bader's charges are from VASP's smooth valence density, in basins that critic2 found, and in tests lay up to 0.23 e from those of our DFT code (about 6% of Si's, and 10% of H's). ", "in_order": [{"state": "the surface before the step", "is": "a minimum", "stiff_vibrations_per_cm": [2921, 3826], "bonded_neighbours_Å": {"Ga125": "O105 1.87, O132 1.89, O153 1.90, O137 1.93, O113 2.07", "O132": "Ga141 1.84, Ga125 1.89, Ga123 1.97"}, "bader_charges_e": {"Ga125": 1.95, "O132": -1.28}, "gap_eV": {"r²SCAN+rVV10": 3.4, "HSE06-D3(BJ)": 4.62}, "band_edges_from_the_vacuum_eV": {"r²SCAN+rVV10": {"highest_filled": -6.92, "lowest_empty": -3.52}, "HSE06-D3(BJ)": {"highest_filled": -7.8, "lowest_empty": -3.18}}, "dipole_e_Å": -0.06}, {"state": "the arriving gas", "is": "a molecule of HCl", "lengths_Å": {"Cl169–H170": 1.28}, "stiff_vibrations_per_cm": [2979], "bonded_neighbours_Å": {"Cl169": "H170 1.28", "H170": "Cl169 1.28"}, "bader_charges_e": {"Cl169": -0.3, "H170": 0.3}, "homo_lumo_gap_eV": {"r²SCAN+rVV10": 7.79, "HSE06-D3(BJ)": 8.3}}, {"state": "the adsorbed complex", "is": "a minimum off the path, the lowest that was found with the gas whole, which may lie at another site", "energy_eV": -0.47, "lengths_Å": {"Cl169–H170": 1.33, "Cl169–Ga125": 2.81, "H170–O136": 1.72}, "stiff_vibrations_per_cm": [2221, 2863, 3816], "bonded_neighbours_Å": {"Ga125": "O105 1.89, O132 1.90, O153 1.91, O137 1.95, O113 2.09, Cl169 2.81", "O136": "H148 1.03, Ga110 1.89, Ga128 2.01", "Cl169": "H170 1.33, Ga125 2.81", "H170": "Cl169 1.33"}, "bader_charges_e": {"Ga125": 1.96, "O136": -1.31, "Cl169": -0.44, "H170": 0.43, "sum over the atoms from the gas": -0.01}, "gap_eV": {"r²SCAN+rVV10": 3.43, "HSE06-D3(BJ)": 4.66}, "dipole_e_Å": -0.27}, {"state": "the path's start", "is": "no minimum, but the point from which DFT's free relaxation began, as the potential's search placed it", "energy_eV": -0.29, "lengths_Å": {"Cl169–H170": 1.28, "Ga125–Cl169": 4.02, "O132–H170": 3.54}}, {"state": "the path's end", "is": "a minimum", "energy_eV": -1.2, "lengths_Å": {"Cl169–H170": 2.99, "Ga125–Cl169": 2.31, "O132–H170": 1.83}, "stiff_vibrations_per_cm": [2990, 3125, 3788], "bonded_neighbours_Å": {"Ga125": "O153 1.94, O137 1.98, O105 2.00, O132 2.00, O113 2.15, Cl169 2.31", "O132": "Ga141 1.83, Ga123 1.97, Ga125 2.00", "Cl169": "Ga125 2.31", "H170": "O159 1.00"}, "bader_charges_e": {"Ga125": 1.94, "O132": -1.3, "Cl169": -0.68, "H170": 0.7, "sum over the atoms from the gas": 0.02}, "gap_eV": {"r²SCAN+rVV10": 3.23, "HSE06-D3(BJ)": 4.24}, "dipole_e_Å": -0.14, "other_bonds_since_the_reactants": "O159–H170 formed"}]}, "structures": {"about": "Positions in Å of the reacting groups and the atoms that hold them, with the vacuum along +z. The minima and saddles are r²SCAN+rVV10's. The slab is periodic in its plane, so two bonded atoms may be printed a cell apart.", "the path's start": "O105 4.29 4.00 14.02; O113 1.64 3.91 14.19; Ga123 1.41 1.90 14.28; Ga125 3.21 4.00 15.55; O132 2.77 2.17 15.67; O137 2.86 5.90 15.71; Ga141 4.21 1.03 15.85; O153 4.55 4.05 16.90; O159 1.62 -0.27 17.48; Cl169 2.12 3.66 19.41; H170 2.07 2.41 19.14", "the path's end": "O105 4.21 3.97 14.15; O113 1.64 3.89 14.20; Ga123 1.44 1.91 14.22; Ga125 3.07 3.98 15.80; O132 2.78 2.00 15.66; O137 2.93 5.95 15.71; Ga141 4.30 0.99 15.79; O153 4.71 3.98 16.83; O159 1.47 0.14 17.20; Cl169 1.69 3.91 17.65; H170 1.79 1.03 16.86"}, "run_times": ["search for the step's paths with the learned potential PET-MAD and D3(BJ) (170 atoms): 2,505 s on 16 vCPUs (AMD EPYC).", "starts for a second search with the learned potential PET-MAD and D3(BJ) (170 atoms): 560 s on 8 vCPUs (AMD EPYC).", "searches for saddles and their ends with a learned potential, and not DFT (170 atoms): 88 s on one shared H100.", "single points on a second search's paths with the learned potential PET-MAD and D3(BJ) (170 atoms): 128 s on 4 vCPUs (AMD EPYC).", "r²SCAN+rVV10 relaxation in VASP, with the learned potential PET-MAD choosing the steps, 5 runs (168 to 170 atoms): 1,087 to 2,500 s each on 32 vCPUs (AMD EPYC, Intel Xeon).", "r²SCAN+rVV10 single point in VASP, after a rough start in RPBE, 9 runs (168 to 170 atoms): 614 to 1,191 s each on 32 vCPUs (AMD EPYC, Intel Xeon).", "r²SCAN+rVV10 relaxation of a molecule in VASP, with the learned potential PET-MAD choosing the steps (2 atoms): 57 s on 8 vCPUs (AMD EPYC).", "r²SCAN+rVV10 single point of a molecule in VASP, after a rough start in RPBE (2 atoms): 91 s on 8 vCPUs (AMD EPYC).", "r²SCAN+rVV10 search for saddles and their ends in VASP, with the learned potential PET-MAD choosing the steps (170 atoms): 3,961 s on 32 vCPUs (AMD EPYC).", "r²SCAN+rVV10 relaxation in VASP, by BFGS steps, 2 runs (168 to 170 atoms): 3,813 to 4,587 s each on 32 vCPUs (Intel Xeon).", "search for the lowest product with the learned potential PET-MAD and D3(BJ) (170 atoms): 546 s on 16 vCPUs (Intel Xeon).", "rev-vdW-DF2 single point in VASP, after a rough start in RPBE, 4 runs (168 to 170 atoms): 506 to 1,084 s each on 16 vCPUs (AMD EPYC, Intel Xeon).", "RPBE single point in VASP, after a rough start in RPBE, 4 runs (168 to 170 atoms): 434 to 785 s each on 16 vCPUs (AMD EPYC).", "HSE06-D3(BJ) single point in VASP, after a rough start in RPBE, 4 runs (168 to 170 atoms): 1,129 to 2,424 s each on 32 vCPUs (AMD EPYC, Intel Xeon).", "rev-vdW-DF2 single point of a molecule in VASP, after a rough start in RPBE (2 atoms): 48 s on 8 vCPUs (AMD EPYC).", "RPBE single point of a molecule in VASP, after a rough start in RPBE (2 atoms): 26 s on 8 vCPUs (AMD EPYC).", "HSE06-D3(BJ) single point of a molecule in VASP, after a rough start in RPBE (2 atoms): 37 s on 8 vCPUs (AMD EPYC).", "r²SCAN+rVV10 force constants by finite differences in VASP, 3 runs (168 to 170 atoms): 11,949 to 18,319 s each on 32 vCPUs (AMD EPYC, Intel Xeon).", "r²SCAN+rVV10 force constants by finite differences in VASP (2 atoms): 359 s on 8 vCPUs (AMD EPYC)."]}